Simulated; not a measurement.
{"formula": "Li4TiTcO6", "space_group": "C2", "property": "band gap", "method": {"name": "HSE06, without phonons or spin–orbit coupling", "program": "dft", "known_error": "In our one test on a magnet of a 4d or 5d metal HSE06's gap was about 2 eV wider than the measured one, and in 44 magnetic insulators of 3d metals it missed by 0.7 eV on average."}, "notes": ["Whether the gap is direct is judged in the zone of the magnetic cell, which is twice as large as the crystal's primitive cell and folds its bands.", "Excitations within a partly filled d shell can absorb light far below this gap.", "The remaining notes are on the crystal's structure and ground state.", "r²SCAN can choose the wrong magnetic order, or give one to a crystal that really has none."], "values": {"band_gap_eV": 3.11, "gap_type": "direct", "least_direct_gap_eV": 3.11}, "structure": {"cell": {"a": 5.096, "b": 8.808, "c": 5.1, "beta": 109.64}, "sites": [["Li", "2a", 0, 0, 0], ["Li", "2a", 0, 0.3178, 0], ["Li", "2a", 0, 0.6565, 0], ["Li", "2b", 0, 0.1583, 0.5], ["Ti", "2b", 0, 0.4906, 0.5], ["Tc", "2b", 0, 0.8254, 0.5], ["O", "4c", 0.2276, 0.6551, 0.7343], ["O", "4c", 0.242, 0.4854, 0.27], ["O", "4c", 0.2473, 0.3357, 0.7312]], "relaxed_in": "r²SCAN", "starting_structure": "a calculated one from the Open Quantum Materials Database"}, "ground_state": {"method": "r²SCAN", "program": "dft", "energy_above_hull_meV_per_atom": 18, "band_gap_eV": 1.79, "magnetic_order": "antiferromagnetic"}, "run_times": {"this_property": ["HSE06 single point with band energies (24 atoms, 32 k-points, bands at 4 k-points, spin-polarised): 74 s on 16 vCPUs (Intel Xeon)."]}}